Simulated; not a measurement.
{"material": "amorphous SiO₂/largely crystalline HfO₂ with an oxide layer of Pb", "family": "dipole layers between amorphous silica and largely crystalline hafnia", "design": {"dopant": "Pb", "codopant": null, "share": 50}, "added_cations_1e14_per_cm2": {"Pb": 7.26}, "method": "Learned potentials made this structure. NEP89 quenched the two films, and PET-MAD relaxed them, and then, with every mass set to 25 u, melted the middle of the stack at 5000 K, held it at 3200 K for 4.5 ps, cooled it to 1400 K in 9 ps and then to 100 K, and relaxed it. r²SCAN at 500 eV (PAW, Γ point, dipole correction) then relaxed it for up to 12 steps, towards 0.12 eV/Å. Atoms tagged 0 stayed where the potentials put them, and those tagged 2 moved as one body. The undoped stacks' and crystalline oxides' values were calculated beforehand in the DFT code, with the same PAW files. A threshold shift is the vacuum step of a blank, which is the same stack with a layer of HfO₂, less this stack's.", "check_against_measurements": "This method missed its check: for six elements, differences between mean shifts were 0.32 V off, where 0.25 was allowed and predicting no change gives 0.44. That supports a large change's direction, and not its size. The other quantities are unchecked. No measured shift was compared for Pb.", "limits": "There is no silicon channel, gate metal or fixed charge, and the layer was put at the interface by hand. The potentials have no explicit long-range electrostatics. PET-MAD's energies favour large dipoles more than r²SCAN's do, so it probably exaggerates differences between layers. The slab's free faces can set its gap. The melt's height is fixed by an assumed volume for each oxide, which the added thickness mostly repeats.", "note": "This is one small glass. Its step scatters from glass to glass by 0.6 to 1.2 V, depending on the layer, so only the mean of many is a prediction. A state's shares are as the DFT code divides it among the atoms, and another division would give other shares.", "zero_of_the_shifts": "The blank only adds HfO₂ to HfO₂, which should shift nothing, yet its vacuum step lies 0.26 ± 0.05 V from that of the stack with no layer, for an unknown cause. So the zero of these shifts is unsure by about that much, and those from the blank were mostly more negative than the measured ones.", "threshold_shift_of_all_cells_V": {"mean": -0.876, "standard_error": 0.071, "cells": 128, "mean_from_the_stack_with_no_layer": -0.611}, "r2SCAN": {"vacuum_step_hafnia_less_silica_eV": -0.538, "slab_gap_eV": 3.036, "highest_filled_state_shares": {"O": 0.69, "Si": 0.0, "Hf": 0.03, "Pb": 0.28}, "lowest_empty_state_shares": {"O": 0.39, "Si": 0.01, "Hf": 0.03, "Pb": 0.57}, "threshold_shift_V": -1.389, "largest_force_left_eV_per_angstrom": 0.146, "dopants": {"Pb": {"effective_coordination_number": 3.39, "oxygen_bond_angstrom": 2.328, "share_of_its_oxygens_on_Si": 0.22, "share_of_its_oxygens_on_Hf": 0.78}}, "Si_O_Si_bridges": 45, "oxygens_on_one_Si": 6, "O_O_bonds": 0}, "structure_from_the_learned_potentials": {"cell_angstrom": [10.5, 10.5, 29.0], "elements": "O O O O Si O O Si Si Si O O Si O O O O Si Si O O O O O Si Si O Si O O O O O Si Si Si O Si Si Si Si O O O O O O Si O O O O O O O O O O Si Si Si O O Si O O Si O O O Si O O O O O Hf O O Hf O O O O Hf O O O O O O O Hf O Hf O Hf O O Hf O O Hf Hf Hf Hf O Hf Hf O O Hf O O Hf O O O O O O Hf Hf O Hf O O O O O Hf Hf Hf O O Hf O Hf O O Hf O O O Pb O O Pb Pb Pb O O O Pb O Pb O O Pb Pb", "tags": "1011010000011000100100010110010101111111100011011001010111101110100100012111122221221221111122111222111211122112121221212111211212122222122112221111111111111111", "positions_angstrom": [[2.656, 6.946, 9.727], [8.428, 9.501, 7.151], [1.206, 2.381, 9.389], [0.9, 6.073, 12.62], [6.46, 1.243, 5.675], [7.323, 6.29, 11.185], [7.334, 5.438, 5.392], [0.918, 10.482, 6.189], [5.293, 10.36, 7.919], [8.407, 6.592, 5.85], [3.147, 2.494, 5.758], [9.232, 4.686, 12.023], [6.721, 7.769, 10.786], [2.041, 4.934, 5.728], [6.105, 4.55, 7.641], [6.341, 0.931, 7.267], [5.22, 0.145, 9.515], [0.314, 2.493, 8.002], [7.405, 8.448, 7.847], [1.967, 9.826, 9.828], [0.814, 1.424, 6.911], [8.409, 8.034, 5.02], [5.873, 8.886, 7.458], [5.345, 2.744, 9.377], [0.693, 5.272, 6.596], [5.942, 1.463, 10.164], [5.8, 1.723, 11.754], [3.574, 0.929, 5.803], [9.287, 2.164, 8.395], [6.764, 4.077, 12.622], [3.861, 0.274, 7.279], [3.804, 9.987, 11.914], [2.281, 0.068, 5.291], [0.636, 9.412, 8.996], [2.105, 7.18, 12.818], [0.27, 4.924, 11.676], [7.959, 6.23, 13.765], [1.128, 6.614, 9.336], [9.044, 1.203, 9.677], [7.785, 5.322, 12.434], [2.312, 9.949, 11.429], [7.872, 6.982, 7.342], [10.147, 10.115, 5.24], [5.003, 0.852, 5.005], [6.931, 8.738, 12.068], [0.213, 7.929, 9.491], [0.218, 3.897, 7.26], [6.406, 2.538, 13.096], [1.598, 0.93, 11.757], [9.927, 5.966, 5.825], [1.153, 6.205, 7.823], [4.564, 5.126, 9.938], [7.592, 0.254, 5.014], [3.443, 6.513, 12.1], [3.555, 4.084, 7.768], [7.494, 1.11, 9.923], [5.151, 7.603, 10.407], [5.129, 2.58, 14.094], [0.829, 2.126, 10.973], [6.264, 4.364, 6.01], [3.977, 6.518, 10.541], [9.872, 10.334, 9.418], [0.47, 5.394, 10.152], [4.898, 4.13, 8.682], [9.73, 1.846, 11.011], [6.743, 2.852, 5.56], [3.355, 4.049, 6.143], [1.076, 3.499, 11.833], [0.94, 9.397, 7.393], [4.732, 4.597, 5.454], [8.635, 9.6, 5.542], [7.477, 8.374, 9.47], [4.556, 9.575, 22.18], [7.363, 2.548, 18.241], [7.583, 1.722, 13.782], [6.065, 0.933, 20.199], [1.62, 1.48, 16.818], [7.325, 0.829, 23.94], [2.027, 9.573, 21.974], [0.785, 2.575, 23.562], [7.325, 7.831, 23.951], [4.205, 8.933, 15.409], [7.324, 4.324, 23.946], [4.882, 4.329, 23.988], [2.594, 9.637, 19.427], [4.881, 7.823, 23.991], [4.56, 2.577, 22.175], [8.659, 7.895, 20.38], [10.406, 5.492, 19.22], [8.955, 9.347, 15.033], [2.544, 6.012, 18.322], [3.264, 0.755, 20.437], [6.03, 2.576, 23.568], [9.803, 9.575, 22.183], [4.504, 6.251, 19.245], [3.223, 8.654, 17.779], [6.516, 2.931, 19.93], [4.883, 0.828, 23.991], [7.276, 6.084, 21.991], [6.028, 9.575, 23.572], [2.257, 7.31, 14.392], [0.99, 8.189, 19.839], [2.171, 8.532, 15.998], [0.78, 6.076, 23.565], [2.984, 2.582, 19.586], [9.95, 9.482, 19.813], [8.303, 4.239, 20.358], [3.442, 7.826, 22.46], [6.024, 6.076, 23.572], [6.951, 7.833, 16.023], [8.647, 9.391, 18.269], [8.689, 7.827, 22.473], [6.062, 5.055, 19.627], [7.274, 9.577, 21.987], [7.844, 6.101, 19.667], [4.559, 6.078, 22.172], [10.137, 4.329, 23.993], [8.292, 6.357, 17.7], [2.078, 7.829, 23.938], [3.422, 7.704, 20.316], [9.805, 6.079, 22.179], [1.513, 6.259, 19.98], [6.89, 9.768, 19.745], [1.579, 3.036, 18.3], [3.445, 4.327, 22.457], [3.182, 0.894, 18.003], [10.11, 1.814, 16.598], [2.031, 2.578, 21.974], [4.972, 6.408, 17.3], [2.078, 4.323, 23.931], [5.259, 8.405, 16.975], [3.447, 0.826, 22.457], [8.693, 4.328, 22.471], [10.138, 0.827, 23.991], [9.807, 2.579, 22.179], [0.783, 9.573, 23.564], [1.508, 10.287, 15.682], [8.695, 0.827, 22.469], [2.078, 0.824, 23.928], [4.754, 2.939, 18.852], [8.886, 8.221, 16.695], [2.029, 6.082, 21.978], [10.136, 7.824, 23.995], [7.28, 2.582, 21.985], [3.23, 3.58, 13.797], [0.858, 0.085, 18.917], [1.619, 8.61, 12.152], [6.817, 5.551, 16.117], [9.636, 1.037, 14.496], [5.334, 1.584, 17.078], [6.094, 7.739, 19.404], [3.221, 4.565, 20.338], [5.968, 10.014, 17.917], [5.357, 9.99, 13.438], [0.344, 7.685, 16.635], [8.971, 8.202, 13.08], [8.694, 0.488, 20.335], [2.463, 2.65, 15.538], [9.569, 2.431, 18.814], [0.78, 5.175, 17.135]]}, "structure_after_r2SCAN": {"cell_angstrom": [10.5, 10.5, 29.0], "elements": "O O O O Si O O Si Si Si O O Si O O O O Si Si O O O O O Si Si O Si O O O O O Si Si Si O Si Si Si Si O O O O O O Si O O O O O O O O O O Si Si Si O O Si O O Si O O O Si O O O O O Hf O O Hf O O O O Hf O O O O O O O Hf O Hf O Hf O O Hf O O Hf Hf Hf Hf O Hf Hf O O Hf O O Hf O O O O O O Hf Hf O Hf O O O O O Hf Hf Hf O O Hf O Hf O O Hf O O O Pb O O Pb Pb Pb O O O Pb O Pb O O Pb Pb", "tags": "1011010000011000100100010110010101111111100011011001010111101110100100012111122221221221111122111222111211122112121221212111211212122222122112221111111111111111", "positions_angstrom": [[2.657, 6.944, 9.709], [8.428, 9.501, 7.151], [1.218, 2.408, 9.378], [0.946, 6.126, 12.537], [6.46, 1.243, 5.675], [7.38, 6.336, 11.113], [7.334, 5.438, 5.392], [0.918, 10.482, 6.189], [5.293, 10.36, 7.919], [8.407, 6.592, 5.85], [3.147, 2.494, 5.758], [9.259, 4.71, 12.029], [6.729, 7.797, 10.738], [2.041, 4.934, 5.728], [6.105, 4.55, 7.641], [6.341, 0.931, 7.267], [5.24, 0.16, 9.51], [0.314, 2.493, 8.002], [7.405, 8.448, 7.847], [1.996, 9.839, 9.794], [0.814, 1.424, 6.911], [8.409, 8.034, 5.02], [5.873, 8.886, 7.458], [5.357, 2.74, 9.341], [0.693, 5.272, 6.596], [5.958, 1.482, 10.156], [5.813, 1.815, 11.726], [3.574, 0.929, 5.803], [9.287, 2.164, 8.395], [6.755, 4.212, 12.587], [3.861, 0.274, 7.279], [3.864, 9.988, 11.835], [2.281, 0.068, 5.291], [0.651, 9.421, 8.998], [2.143, 7.238, 12.77], [0.289, 4.953, 11.65], [8.034, 6.373, 13.678], [1.126, 6.618, 9.33], [9.061, 1.211, 9.684], [7.824, 5.411, 12.394], [2.361, 9.987, 11.389], [7.872, 6.982, 7.342], [10.147, 10.115, 5.24], [5.003, 0.852, 5.005], [6.915, 8.764, 12.014], [0.223, 7.939, 9.496], [0.218, 3.897, 7.26], [6.277, 2.71, 13.067], [1.649, 0.958, 11.714], [9.927, 5.966, 5.825], [1.153, 6.205, 7.823], [4.56, 5.122, 9.936], [7.592, 0.254, 5.014], [3.501, 6.601, 12.065], [3.555, 4.084, 7.768], [7.514, 1.098, 9.952], [5.182, 7.602, 10.3], [4.918, 2.815, 13.926], [0.866, 2.154, 10.967], [6.264, 4.364, 6.01], [3.997, 6.542, 10.5], [9.89, 10.343, 9.426], [0.45, 5.389, 10.114], [4.898, 4.13, 8.682], [9.764, 1.867, 11.005], [6.743, 2.852, 5.56], [3.355, 4.049, 6.143], [1.115, 3.538, 11.82], [0.94, 9.397, 7.393], [4.732, 4.597, 5.454], [8.635, 9.6, 5.542], [7.514, 8.422, 9.456], [4.385, 9.796, 21.88], [7.251, 2.833, 17.95], [7.365, 1.913, 13.907], [5.882, 1.249, 19.854], [1.467, 1.666, 16.556], [7.154, 1.05, 23.64], [1.856, 9.794, 21.674], [0.614, 2.796, 23.262], [7.153, 8.052, 23.651], [4.067, 9.191, 15.205], [7.153, 4.545, 23.646], [4.71, 4.55, 23.688], [2.414, 9.822, 19.236], [4.71, 8.044, 23.691], [4.389, 2.798, 21.875], [8.47, 8.095, 20.055], [10.175, 5.807, 18.946], [8.878, 9.546, 14.709], [2.358, 6.257, 17.972], [3.091, 0.986, 20.139], [5.858, 2.797, 23.268], [9.632, 9.796, 21.883], [4.399, 6.499, 18.932], [3.093, 8.935, 17.567], [6.381, 3.249, 19.613], [4.712, 1.049, 23.691], [7.105, 6.305, 21.691], [5.857, 9.796, 23.272], [2.272, 7.326, 14.347], [0.807, 8.384, 19.586], [2.082, 8.728, 15.812], [0.608, 6.297, 23.264], [2.879, 2.802, 19.237], [9.779, 9.68, 19.509], [8.223, 4.389, 20.074], [3.27, 8.046, 22.16], [5.853, 6.297, 23.272], [6.787, 8.098, 15.748], [8.552, 9.587, 17.927], [8.518, 8.048, 22.173], [6.082, 5.438, 19.233], [7.103, 9.798, 21.687], [8.025, 6.228, 19.312], [4.387, 6.298, 21.872], [9.966, 4.55, 23.693], [8.183, 6.554, 17.323], [1.907, 8.05, 23.638], [3.21, 7.872, 20.032], [9.634, 6.3, 21.879], [1.397, 6.457, 19.674], [6.696, 10.101, 19.39], [1.413, 3.253, 18.022], [3.273, 4.548, 22.156], [3.088, 1.225, 17.706], [9.936, 1.925, 16.375], [1.86, 2.799, 21.674], [4.812, 6.681, 17.001], [1.907, 4.543, 23.631], [5.159, 8.719, 16.803], [3.275, 1.047, 22.157], [8.521, 4.549, 22.171], [9.967, 1.048, 23.691], [9.636, 2.8, 21.879], [0.612, 9.794, 23.264], [1.372, 10.448, 15.456], [8.524, 1.048, 22.168], [1.907, 1.044, 23.628], [4.639, 3.321, 18.535], [8.748, 8.434, 16.362], [1.857, 6.303, 21.678], [9.964, 8.045, 23.695], [7.109, 2.802, 21.685], [3.156, 4.052, 13.814], [0.721, 0.274, 18.639], [1.651, 8.667, 12.127], [6.612, 5.802, 15.83], [9.507, 1.276, 14.267], [5.292, 1.952, 16.722], [5.656, 8.283, 18.965], [3.064, 4.827, 20.018], [5.992, 10.416, 17.481], [5.38, 10.075, 13.408], [0.208, 7.857, 16.36], [9.026, 8.346, 12.843], [8.528, 0.705, 20.016], [2.161, 2.831, 15.192], [9.463, 2.594, 18.554], [0.587, 5.457, 16.788]]}, "run_times": ["melt and quench of 2 cells with the learned potential PET-MAD, 64 runs (160 atoms): 1,930 to 5,071 s each on 4 vCPUs (AMD EPYC, Intel Xeon).", "r²SCAN relaxation, 128 runs (160 atoms): 90 to 915 s each on 16 vCPUs (AMD EPYC, Intel Xeon).", "HSE06 single point, 4 runs (160 atoms): 415 to 471 s each on 16 vCPUs (AMD EPYC)."]}